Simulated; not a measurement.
{"formula": "NbO", "space_group": "Pm-3m", "property": "plasma frequency and Fermi velocity", "method": {"name": "r²SCAN", "program": "The DFT code and BoltzTraP2 26.3.1", "known_error": "In our tests on 28 metals, its plasma frequencies missed the measured ones by 13% in the median and were mostly too high, most of all in the magnets Fe and FeSn, at 1.7 and 2.6 times the measured."}, "notes": ["BoltzTraP2 interpolated the bands from 280 irreducible k-points. The sums over the Fermi surface are at 300 K, without spin–orbit coupling. The plasma frequency is Drude's, unscreened. All electrons are taken to have one mean free path λ, which isn't calculated. Correlations that make electrons heavier are left out."], "structure": {"cell": {"a": 4.218}, "sites": [["Nb", "3c", 0, 0.5, 0.5], ["O", "3d", 0.5, 0, 0]], "relaxed_in": "r²SCAN", "starting_structure": "a measured one from the Crystallography Open Database"}, "values": {"plasma_frequency_eV": 5.32, "rms_fermi_velocity_1e5_m_per_s": 6.27, "resistivity_times_mean_free_path_1e-16_ohm_m2": 11.3}, "ground_state": {"method": "r²SCAN", "program": "dft", "energy_above_hull_meV_per_atom": 0, "magnetic_order": "none"}, "run_times": {"this_property": ["r²SCAN single point with band energies, 5 runs (6 atoms, 686 k-points): from 3 s (bands at 56 k-points) to 7 s (bands at 320 k-points) on 4 vCPUs (AMD EPYC), summing to 26 s.", "BoltzTraP2, band interpolation and Boltzmann transport, 3 runs (6 atoms, 5 bands): from 7 s (56 irreducible k-points) to 8 s (280 irreducible k-points) on 4 vCPUs (AMD EPYC), summing to 23 s.", "Together these used 3.3 vCPU-minutes."]}}